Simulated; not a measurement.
{"formula": "MgZn2WO6", "space_group": "R3", "property": "elastic stiffness", "method": {"name": "r²SCAN, from the stresses under strains of about 1% with the atoms relaxed, at 0 K", "program": "dft", "known_error": "In our tests of r²SCAN on semiconductors and insulators without moments, the bulk modulus was typically 6% from the measured one (167 crystals), and the shear modulus 4%, mostly too high (57)."}, "notes": ["The constants are the independent ones, in Voigt's notation, with x along a and y in the plane of a and b.", "The first three moduli are a polycrystal's, as Hill's means of Reuss's and Voigt's bounds, and they give the sound speeds and the Debye temperature. The hydrostatic bulk modulus is a single crystal's, in the limit of zero pressure. The minimum conductivity is Cahill's estimate of what vibrations alone would carry in the same solid fully disordered, at high temperature, and isn't the crystal's.", "An elastically stable crystal can still have unstable vibrations.", "The values leave out spin–orbit coupling.", "The remaining notes are on the crystal's structure and ground state.", "In a wide-gap oxide of Ti, V, Nb, Ta, Mo or W, the gap in r²SCAN is typically 0 to 15% below the measured edge of absorption, by our tests."], "structure": {"cell": {"a": 5.166, "c": 13.817}, "sites": [["Mg", "3a", 0, 0, 0], ["Zn", "3a", 0, 0, 0.2451], ["Zn", "3a", 0, 0, 0.709], ["W", "3a", 0, 0, 0.4974], ["O", "9b", 0.0178, 0.7167, 0.5931], ["O", "9b", 0.0376, 0.3449, 0.0958]], "relaxed_in": "r²SCAN", "starting_structure": "a calculated one from the Alexandria database"}, "values": {"bulk_modulus_GPa": 157, "shear_modulus_GPa": 77.2, "young_modulus_GPa": 199, "poisson_ratio": 0.29, "elastically_stable": true, "elastic_constants_GPa": {"C11": 281, "C12": 120, "C13": 91.4, "C33": 249, "C44": 69.6, "C14": 7.0, "C15": 1.3}, "density_g_per_cm3": 6.78, "hydrostatic_bulk_modulus_GPa": 156, "bulk_modulus_bounds_GPa": [156, 158], "shear_modulus_bounds_GPa": [76.5, 77.9], "universal_anisotropy_index": 0.1, "bulk_over_shear_modulus": 2.03, "young_moduli_along_x_y_z_GPa": [216, 216, 208], "linear_compressibilities_along_x_y_z_per_TPa": [1.89, 1.89, 2.62], "longitudinal_sound_speed_km_per_s": 6.19, "transverse_sound_speed_km_per_s": 3.37, "mean_sound_speed_km_per_s": 3.76, "debye_temperature_K": 509, "minimum_lattice_thermal_conductivity_W_per_m_K": 1.5}, "ground_state": {"method": "r²SCAN", "program": "dft", "energy_above_hull_meV_per_atom": 65, "magnetic_order": "none"}, "run_times": {"this_property": ["r²SCAN relaxation in a fixed cell for the elastic constants, 5 runs (10 atoms, 6×6×6 k-mesh): from 10 s (4 steps) to 29 s (6 steps) on 16 vCPUs (AMD EPYC), summing to 98 s."]}}